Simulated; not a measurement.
{"formula": "Cs3Ce2US6", "space_group": "C2/m", "property": "effective masses", "method": {"name": "r²SCAN+rVV10 without spin–orbit coupling or phonons, as the bare bands' conductivity masses, averaged over each edge's carriers at 300 K", "program": "The DFT code and BoltzTraP2 26.3.1", "known_error": "We have no test on magnets or on bands as narrow as its holes', whose masses depend strongly on the functional, and whose real carriers often hop as small polarons."}, "notes": ["A carrier's mass is the harmonic mean over directions.", "The distance to the next band is the least at one k-point, among the states within 0.1 eV of the edge.", "A density-of-states mass is that of one band with both spins which would hold as many carriers.", "The moments are held in their order, which a real crystal may have lost at 300 K. Another order, even of nearly the same energy, can halve or double a heavy mass.", "Values are capped at 50 mₑ. A heavier mass is only rough, and the interpolation's noise can make it far too light.", "In reality an actinide's 5f bands are much changed by spin–orbit coupling and by correlation, which are left out, so the figures for any edge that is made of them are only a rough guide.", "Coordinates of k are in the reciprocal axes of the conventional cell.", "The remaining notes are on the crystal's structure and ground state.", "r²SCAN leaves the 4f electron of trivalent Ce at the Fermi level, which can make an insulator a metal. A partly filled 4f shell has several states in r²SCAN, and a calculation can end in one that is up to 0.1 eV per atom above the lowest.", "A partly filled 5f shell has several states in r²SCAN, and a calculation can end in one that is up to 0.1 eV per atom above the lowest, with another gap and another ranking of the magnetic orders.", "The ground state's moments on uranium are the spins alone, without the orbital moments that spin–orbit coupling brings. The real moments on uranium, and their order, may be quite different, or they may vanish.", "r²SCAN puts the filled 5f levels of uranium too high and the empty ones too low, so the real gap may be much wider than r²SCAN's.", "r²SCAN+rVV10 can choose the wrong magnetic order, or give one to a crystal that really has none."], "caution": "Some of these results are doubtful; see the notes after them.", "values": {"electron_mass_mₑ": 0.56, "electron_masses_by_direction_mₑ": {"along b": 0.53, "along a": 0.53, "normal to the ab plane": 0.63}, "electron_density_of_states_mass_mₑ": 0.76, "effective_density_of_conduction_states_at_300_K_per_cm3": 1.7e+19, "conduction_bottom_at": "zone-boundary point k = (0, 1, 0)", "distance_to_the_next_conduction_band_of_its_spin_eV": 0.3, "distance_to_the_conduction_bottom_of_the_other_spin_eV": 0.2, "hole_mass_mₑ": 47, "hole_masses_by_direction_mₑ": {"at 2° from a": 34, "along b": 34, "at 2° from the normal to the ab plane": "over 50"}, "hole_density_of_states_mass_mₑ": 16, "effective_density_of_valence_states_at_300_K_per_cm3": 1.6e+21, "valence_top_at": "near k = (0.36, 1, −0.37)", "distance_to_the_next_valence_band_of_its_spin_eV": 0.0, "distance_to_the_valence_top_of_the_other_spin_eV": 2.6}, "structure": {"cell": {"a": 7.34, "b": 12.716, "c": 8.393, "beta": 106.95}, "sites": [["Cs", "2a", 0, 0, 0], ["Cs", "4g", 0, 0.332, 0], ["Ce", "4h", 0, 0.1666, 0.5], ["U", "2d", 0, 0.5, 0.5], ["S", "4i", 0.2332, 0, 0.6876], ["S", "8j", 0.227, 0.3353, 0.6869]], "relaxed_in": "r²SCAN+rVV10", "starting_structure": "a calculated one from the Alexandria database"}, "ground_state": {"method": "r²SCAN+rVV10", "program": "dft", "energy_above_hull_meV_per_atom": 2, "magnetic_order": "ferromagnetic", "kind_of_order_is_decided_in_this_method": false}, "notes_on_the_results": {"notes": ["Holes, whose edge lies at a point near k = (0.36, 1, −0.37): 34.0 mₑ at 2° from a, 34.1 along b and 190 at 2° from the normal to the ab plane, with a harmonic mean of 46.9. Their density-of-states mass, that of one band with both spins which would hold as many carriers as all their valleys do, is 16.2 mₑ. At the edge's own wavevector, the next band of its spin lies 0.05 eV lower. Among the states within 0.1 eV of the edge, that vertical distance falls to zero. The other spin's edge lies about 2.60 eV lower.", "The gap of these bands, 0.12 eV, is well under HSE06's, 0.85, so their edges may be other states than the real ones, or have other shapes.", "The conduction band may be cerium's 4f, which r²SCAN misplaces.", "The remaining notes are on the crystal's structure and ground state.", "The magnetic order is undecided, since the lowest states are too close to rank with confidence.", "The gap depends on the order: in r²SCAN+rVV10 and on the same k-points, another state, with opposed spins and no net moment, has a gap that is 0.15 eV wider."]}, "run_times": {"this_property": ["r²SCAN+rVV10 single point with band energies, 7 runs (12 atoms, 144 k-points, spin-polarised): from 5.7 min (bands at 1 k-point) to 9.0 min (bands at 320 k-points) on 16 vCPUs (Intel Xeon), summing to 51 min.", "BoltzTraP2, band interpolation and Boltzmann transport (12 atoms, 11 bands, 549 irreducible k-points): 28 s on 4 vCPUs (Intel Xeon).", "Together these used 14 vCPU-hours."]}}